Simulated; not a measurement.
{"formula": "CuAlS2", "space_group": "I-42d", "property": "the gap's shift by zero-point motion and by warming, and its slope", "method": {"name": "the gap with temperature, starting from the crystal as relaxed in r²SCAN", "program": "VASP 6.6.1; our DFT code; the learned potential PET-OMAD; the learned potential PET-MAD", "settings": {"functional": "r2SCAN"}, "run_in": "r²SCAN", "by_quantity": ["band gap: r²SCAN's gap plus its shift to 300 K, by r²SCAN's harmonic phonons, and in part a learned potential's expansion of a structure that it relaxed and DFT didn't", "slope of the gap with temperature, zero-point shift of the gap: r²SCAN's harmonic phonons, and in part a learned potential's expansion of a structure that it relaxed and DFT didn't"], "in_general": "Second-order perturbation theory (Allen, Heine and Cardona, non-adiabatic) shifts the ground state's band edges by PBEsol's or r²SCAN's harmonic phonons, corrected for long polar waves. Thermal expansion comes from a learned potential, which relaxes the crystal itself, and its effect from the ground state's method. Anharmonicity, spin–orbit coupling and excitons are omitted. PBE's zero-point shifts mostly lie within 25% of measured ones (Miglio and others, 2020), and slopes are usually too gentle. A run that names no functional takes r²SCAN where the tool allows that for the crystal, and otherwise PBEsol. In our tests on 15 crystals, r²SCAN's zero-point shifts were 40% over measured ones at the median. PBEsol's shifts are ABINIT's or Quantum ESPRESSO 7.5's, with our own pseudopotentials. r²SCAN's are VASP's, from displaced supercells. Our scripts join the sums and work out α, the expansion, supercells' force constants and, outside ABINIT, the longest waves."}, "caution": "Some of these results are doubtful; see the notes after them.", "values": {"zero-point_shift_of_the_gap_with_r²SCAN's_phonons_in_meV": -122, "shift_of_the_gap_at_300_K_from_the_static_crystal's_with_r²SCAN's_phonons_in_meV": -202, "change_of_the_gap_with_temperature_near_300_K_with_r²SCAN's_phonons_in_meV/K": -0.453, "change_of_the_gap_with_temperature_near_300_K_at_a_fixed_lattice_with_r²SCAN's_phonons_in_meV/K": -0.307, "zero-point_shift_of_the_gap_at_a_fixed_lattice_with_r²SCAN's_phonons_in_meV": -97, "shift_of_the_gap_at_300_K_at_a_fixed_lattice_with_r²SCAN's_phonons_in_meV": -154, "band_gap_at_300_K_with_r²SCAN's_phonons_in_eV": 2.08, "Fröhlich_coupling_α_of_the_more_strongly_coupled_carrier_with_r²SCAN's_phonons": 0.7}, "structure": {"cell": {"a": 5.294, "c": 10.478}, "sites": [["Cu", "4a", 0, 0, 0], ["Al", "4b", 0, 0, 0.5], ["S", "8d", 0.2568, 0.25, 0.125]], "relaxed_in": "r²SCAN", "starting_structure": "a measured one from the Crystallography Open Database"}, "notes_on_the_results": {"notes": ["The gap with temperature, by the non-adiabatic theory of Allen, Heine and Cardona in VASP, with r²SCAN's electrons and harmonic phonons in the ground state's own cell. Between the ground state's band edges this calculation has a gap of 2.30 eV.", "At a fixed lattice, zero-point motion moves the valence edge (at Γ) by +43 meV and the conduction edge (at Γ) by −54, and so the gap by −97. At 300 K these are +46, −107 and −154 meV.", "For comparison, the long-range field of polar phonons alone would bind a hole by 39 meV (α = 0.72, with ⟨√m⟩² = 1.3 electron masses), and an electron by 22 meV (α = 0.4, with ⟨√m⟩² = 0.38 electron masses). That is Fröhlich's αħω, with ε∞ = 6.0, ε₀ = 7.9 and a mean polar phonon of 54 meV. The Born charges and ε∞ are by perturbation theory in our DFT code, with r²SCAN.", "The phonons' mean energy is 31 meV. The atoms' root mean square displacements along one axis at 0 and 300 K are, in pm: Al 5.1 and 8.7; S 4.9 and 8.6; Cu 5.3 and 11.9.", "The thermal expansion is by the quasi-harmonic approximation to first order, in the learned potential PET-OMAD, on a structure that the potential relaxed and DFT didn't. Put on the ground state's own cell, it changes the volume by +0.65% at 0 K and +1.03% at 300 K, by which temperature it has changed a by +0.22% and c by +0.58%. In r²SCAN that moves the gap by −25 and −48 meV, with a slope of −0.146 meV/K near 300 K. A second learned potential, PET-MAD, gives its own expansion, likewise of a structure that it relaxed, by which the gap in r²SCAN moves by −23 and −48 meV, with a slope of −0.150 meV/K. Such potentials' expansions are typically 10 to 20% off measurement, and they often err on which axis expands more.", "In all, the gap lies −122 meV from the static crystal's at 0 K, and −202 meV at 300 K. Near 300 K it changes by −0.453 meV/K: −0.307 by vibrations and −0.146 by expansion. With r²SCAN's static gap of 2.28 eV, that leaves 2.08 eV at 300 K.", "The phonons were calculated in one supercell, of 64 atoms and with one wave vector for its electrons, and interpolated to a mesh of 18×18×18, with a correction for longer polar waves. Halving that mesh moves the shifts at 0 and 300 K by 3 and 3 meV, and the slope by 0.02 meV/K. The interpolation has the atoms' dipoles but not their quadrupoles, which overstates the piezoelectric coupling to sound, and can steepen the gap's fall by a few hundredths of a meV/K."], "on_the_method": {"caveats": ["A second learned potential, PET-MAD, gives its own expansion, likewise of a structure that it relaxed, by which the gap in r²SCAN moves by −23 and −48 meV, with a slope of −0.150 meV/K. Such potentials' expansions are typically 10 to 20% off measurement, and they often err on which axis expands more."]}}, "run_times": {"this_calculation": ["Our DFT code, r²SCAN single point, 8 runs (8 atoms): from 5 s to 9 s (both of those: 245 k-points) on 4 vCPUs, summing to 59 s.", "Our DFT code, r²SCAN DFPT permittivity and Born charges with their ground state (8 atoms, 5×5×5 k-mesh, 6×6×6 k-mesh for the field's response in a reduced basis): 89 s on 16 vCPUs (AMD EPYC).", "The learned potential PET-OMAD, relaxation, and quasi-harmonic phonons in supercells (8-atom unit cell): 1.9 min on 4 vCPUs (AMD EPYC).", "Our DFT code, r²SCAN single point with band energies, 10 runs (8 atoms, 75 k-points): from 4 s (bands at 3 k-points) to 11 s (bands at 40 k-points) on 4 vCPUs, summing to 67 s.", "The learned potential PET-MAD, relaxation, and quasi-harmonic phonons in supercells (8-atom unit cell): 3.2 min on 4 vCPUs (AMD EPYC)."]}}